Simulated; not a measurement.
{"formula": "La2AlSn", "space_group": "Amm2", "property": "optical response and colour of a metal", "method": {"name": "r²SCAN", "program": "dft", "known_error": "In our tests on 21 metals, its reflectance near 633 nm missed the measured one by 4 percentage points in the median, but by 19 to 28 in copper, TiN and AuAl₂, and in an earlier test by 38 in VN."}, "notes": ["The spectrum is that of independent particles, without local fields or spin–orbit coupling. The free electrons' damping isn't calculated, but taken as 0.1 eV. The transitions between bands are smeared by 0.1 eV, and their lifetimes, which would smooth peaks and dips, are left out.", "A reflectance is a flat surface's at normal incidence, and the colour is that of its mirror reflection in daylight. They and ε are means over polarisations. The film is free-standing and has that mean ε, and the sunlight is AM1.5G. The sphere is far smaller than the wavelength, and a value for a range is a mean over photon energy. The dip is the lowest clear local minimum from 390 to 750 nm, and its place is only rough.", "These are the figures of the magnetic order that is given, and can change much with that order. The plasma energy and colour can be far off if the moments are false. r²SCAN misplaces the f levels of La, so the transitions from or to them are unreliable.", "The lowest plasmon is taken as the first energy at which ε₁ rises through zero with an ε₂ under 2, or under 5 if that zero is sharp. The strongest peak of energy loss can lie far higher. Over 8 eV ε₁ often grazes zero, so the plasmon can be many eV wide, and another zero could have counted. Its energy hasn't been tested against measurement.", "The remaining notes are on the crystal's structure and ground state.", "r²SCAN can give a metal moments that are too large, or that the real one lacks, and can choose the wrong order."], "caution": "The crystal's structure or ground state is in some doubt; see the notes after the results.", "values": {"unscreened_plasma_energy_of_free_electrons_eV": 2.47, "least_unscreened_plasma_energy_over_polarisations_eV": 1.68, "polarisation_of_plasmon_and_onset": "along a", "lowest_plasmon_eV": 12.09, "interband_onset_eV": null, "reflectance_percent": {"450 nm": 48, "550 nm": 48, "633 nm": 45, "650 nm": 45}, "permittivity_at_633_nm": {"ε1": 8.0, "ε2": 16}, "dip_in_reflectance": {"wavelength_nm": 660, "reflectance_percent": 45}, "interband_ε2": {"0.5 eV": 15, "0.75 eV": 15, "1 eV": 21, "1.25 eV": 18, "1.5 eV": 17, "2 eV": 17, "3 eV": 12, "5 eV": 8.8}, "colour_CIELAB": {"L*": 75, "a*": -3, "b*": 0, "C*": 3}, "sunlight_absorbed_by_an_opaque_piece_percent": 52, "daylight_through_a_10_nm_film_percent": 25, "width_of_hyperbolic_range_eV": 0.0, "absorption_of_a_small_sphere_in_water_um2_per_um3": {"400 to 700 nm": 15, "700 to 1350 nm": 5.1}, "mean_interband_ε2_from_800_to_2500_nm": 17}, "structure": {"cell": {"a": 4.398, "b": 4.745, "c": 11.923}, "sites": [["La", "2a", 0, 0, 0], ["La", "2b", 0.5, 0, 0.2834], ["Al", "2a", 0, 0, 0.7173], ["Sn", "2b", 0.5, 0, 0.5715]], "relaxed_in": "r²SCAN", "starting_structure": "a guess, made by putting other elements into another crystal's structure, and relaxing or resizing it with learned potentials"}, "ground_state": {"method": "r²SCAN", "program": "dft", "energy_above_hull_meV_per_atom": 36, "magnetic_order": "ferromagnetic", "kind_of_order_is_decided_in_this_method": false}, "notes_on_the_results": {"notes": ["The free electrons' plasma energy is 2.47 eV (3.5 along a, 1.7 along b and 1.8 along c). The plasmon is given for light polarised along a, where the crystal conducts best. That polarisation's ε₁ first rises through zero at 0.68 eV, but with an ε₂ of 14 that is too damped to count as a plasmon. The lowest zero that is sharp, or has little loss, is the plasmon at 12.09 eV.", "Up to 8 eV, the mean ε₂ of the transitions between bands has local peaks of 21 at 1.0 eV and 19 at 2.3 eV. For light polarised along a, the ε₂ of the transitions between bands is already over 1 at 0.3 eV, the lowest energy that is looked at, so no onset is given. A clear window, in which it stays under 1 just above the plasmon, is looked for only where the plasmon lies under 5 eV.", "At 633 nm, depending on the polarisation, it reflects 44% along a, 45% along b and 48% along c, a contrast of 4 points.", "The absorption of a small sphere of it in water has no strong, clear peak between 0.5 and 5 eV, but rises to 55 μm² per μm³ by 5 eV. The sphere's plasmon needs ε₁ near −3.5 and a small ε₂.", "From 2.45 eV to 3.76 eV, ε₁ is negative for one polarisation and positive for another, and that is the widest of several such stretches. But to count as hyperbolic it has to be larger in size than ε₂ in both, and no such range is 0.05 eV wide. Within that stretch it comes nearest at 3.32 eV, where ε is −2.5 + 8.9i along a, 1.7 + 11i along b and −1.3 + 8.4i along c.", "The remaining notes are on the crystal's structure and ground state.", "The magnetic order is undecided, since the lowest states are too close to rank with confidence."]}, "run_times": {"this_property": ["r²SCAN single point with independent-particle optics (4 atoms, 1,760 k-points, 880-point k-mesh for the optics, 80 bands, k·p interpolation between the k-points, spin-polarised): 69 s on 16 vCPUs (AMD EPYC)."]}}